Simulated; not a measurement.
{"formula": "Pd7Ag", "space_group": "Fm-3m", "property": "magnetic ground state among collinear orders", "method": {"name": "r²SCAN", "program": "dft", "known_error": "On metals with no moment on V to Ni or in an f shell in our tests, it told rightly whether a magnet has a net moment or is an antiferromagnet in 4 of 7, gave moments to 7 of 18 that have no magnetic order, and made weak magnets' moments several times too large. Its competing phases and elements may have used one too. Put on one zero, their energies agreed within 0.13 meV per atom in nine of ten, but about one magnetic run in fifty ended in another state."}, "notes": ["The moments are spins alone, and a site's is that within a sphere whose radius is about 0.4 of its atom's shortest bond.", "A label such as Pd1 counts that element's sites, in the structure's order."], "caution": "Some of these results are doubtful; see the notes after them.", "structure": {"cell": {"a": 7.868}, "sites": [["Pd", "4a", 0, 0, 0], ["Pd", "24d", 0, 0.25, 0.25], ["Ag", "4b", 0.5, 0.5, 0.5]], "relaxed_in": "r²SCAN", "starting_structure": "a calculated one from the Alexandria database"}, "values": {"magnetic_order": "ferromagnetic", "kind_of_order_is_decided_in_this_method": true, "net_moment_μB_per_formula_unit": 1.97, "magnetisation_T": 0.19, "site_moments_μB": {"Pd1": 0.28, "Pd2": 0.3}, "spin_polarisation_at_fermi_level_percent": -36, "list_of_orders": [{"order": "parallel spins (0.4 μB on Pd)", "energy_meV_per_magnetic_atom": 0}, {"order": "no moments", "energy_meV_per_magnetic_atom": 15.1}]}, "ground_state": {"method": "r²SCAN", "program": "dft", "energy_above_hull_meV_per_atom": 3}, "notes_on_the_results": {"notes": ["By their coarse meshes of k-points, the list's energies can be several meV off.", "The polarisation is averaged over about 0.1 eV, and is negative since it favours the minority spin.", "DFT often gives a metal weak moments that the real one lacks, so this one's may not be real.", "This is the lowest state found from 11 collinear starts. The list's distances and energies, per Pd, are from rougher runs with fewer k-points, on the structure relaxed from parallel spins. With the full k-points, and relaxed only where that promised a gain, the best other state lies 4.9 meV per Pd higher."]}}